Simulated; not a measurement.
{"material": "amorphous Si₅₆Al₂₉B₁₅ oxynitride with 50% N", "family": "silicate glasses and oxynitrides", "design": {"base": "Si", "second": "B", "second_percent": 15, "third": "Al", "third_percent": 29, "fourth": null, "fourth_percent": 0, "nitrogen": 50}, "nominal_atomic_percent": {"Al": 11.96, "B": 6.19, "N": 29.37, "O": 29.37, "Si": 23.1}, "method": "One cell of this glass, which learned potentials quenched from the melt and DFT then relaxed. One cell's values scatter about the glass's. Springs kept the hot anions from pairing. So fast a quench leaves more disorder than a real glass has, and the composition may really crystallise or unmix. VASP then calculated the cells in r²SCAN+rVV10 at one k-point, without spin. A cell counts as relaxed if no force is over 0.15 eV/Å. A learned potential proposes how the ions follow a strain or a field, and directions in which it slides are pinned. That can leave one cell's modulus a fifth too high. The moduli are Voigt's averages, an upper bound. Neighbours are counted within 1.32 times the cation's usual distance to its three nearest anions, and their means are over the cations. The mean bond length averages each kind of bond's median. The formation energy is from the elements' crystals and molecules, whose runs had their own cutoff and k-meshes, with no correction. The electrons' responses are plain r²SCAN's. The spectrum is of independent electrons on a finer mesh, with the empty bands raised by HSE06's shift. Tauc's line is fitted where α is 30,000 to 200,000 per cm, and no gap is given where it ends well below the cells' lowest transitions. The index is at 633 nm, from ε∞ in a finite field, with that spectrum's dispersion.", "check_against_measurements": {"summary": "Against measurements on dense films and bulk glasses of oxides and oxynitrides, this method's mean error, and its root-mean-square error in a change, were: density 1% low and 5% (45 cases); Young's modulus 18% low and 21% (29 cases); index 1% high and 3% (34 cases); dielectric constant κ 3% low and 37% (76 cases); Tauc gap 13% low and 23% (31 cases, and 1 with no value). Over amorphous materials of all sorts, they were 1% high and 2% for 50 bond lengths, and 1% high and 13% for 53 coordination numbers. No formation energy or thermal conductivity was compared.", "properties": {"density": {"bar": "met", "least_change_taken_as_resolved": "12%"}, "Young's modulus": {"bar": "missed, with an error in a change of 21% (23% among films), against a bar of 11% and 64% for predicting no change", "least_change_taken_as_resolved": "26%"}, "refractive index": {"bar": "missed, with an error in a change of 4.1% among films, against a bar of 3.5% and 19% for predicting no change", "least_change_taken_as_resolved": "7%"}, "dielectric constant κ": {"bar": "missed, with an error in a change of 37% (45% among films), against a bar of 15% and 90% for predicting no change", "least_change_taken_as_resolved": "45%"}, "Tauc gap": {"bar": "missed, with an error in a change of 23%, against a bar of 9% and 39% for predicting no change", "least_change_taken_as_resolved": "26%"}, "mean bond length": {"bar": "missed, with an error in a change of 2.7% among films, against a bar of 2% and 22% for predicting no change", "least_change_taken_as_resolved": "4%"}, "mean coordination number": {"bar": "missed, with an error in a change of 13% (15% among films), against a bar of 10% and 69% for predicting no change", "least_change_taken_as_resolved": "17%"}}}, "atoms_in_the_cell": {"Al": 12, "B": 6, "N": 30, "O": 30, "Si": 24}, "density_g_per_cm3": 2.811, "youngs_modulus_gpa": 160.898, "mean_coordination": 3.929, "mean_bond_length_angstrom": 1.717, "formation_energy_ev_per_atom": -1.98, "static_dielectric_constant": 7.068, "refractive_index": 1.798, "tauc_gap_ev": 5.374, "bulk_modulus_gpa": 107.656, "shear_modulus_gpa": 64.313, "electronic_dielectric_constant": 3.165, "hse06_gap_between_levels_at_gamma_ev": 4.474, "failures": [], "structure_from_the_learned_potential": {"cubic_cell_side_angstrom": 10.533, "positions_angstrom": {"Al": [[3.345, 6.915, 4.189], [9.365, 3.856, 7.44], [6.26, 10.445, 5.793], [1.472, 4.462, 8.495], [4.38, 4.006, 3.263], [5.417, 5.933, 5.73], [6.372, 8.611, 8.389], [6.886, 9.977, 2.007], [9.878, 8.709, 1.796], [10.163, 4.391, 2.175], [4.181, 3.11, 10.223], [7.248, 3.81, 2.244]], "B": [[4.419, 0.171, 0.309], [5.814, 7.604, 0.592], [9.465, 3.605, 4.532], [5.245, 3.722, 7.705], [0.695, 5.542, 3.885], [8.159, 1.976, 6.004]], "N": [[6.679, 7.797, 10.064], [5.436, 10.25, 7.661], [9.58, 7.714, 0.265], [9.987, 9.06, 3.65], [3.171, 9.904, 0.078], [4.623, 1.315, 10.002], [8.862, 3.206, 5.78], [5.43, 3.972, 9.122], [0.285, 4.266, 4.562], [7.572, 0.902, 2.852], [5.152, 0.311, 4.311], [7.705, 9.317, 5.478], [8.929, 3.318, 3.151], [4.745, 2.338, 7.385], [2.552, 0.635, 7.2], [0.868, 9.758, 1.668], [3.64, 8.546, 3.342], [9.299, 7.429, 5.934], [4.357, 7.602, 0.555], [2.001, 10.435, 4.413], [6.16, 7.933, 2.155], [2.777, 3.223, 3.835], [10.497, 3.24, 9.039], [5.19, 10.177, 1.376], [7.957, 9.474, 8.738], [4.774, 5.779, 3.764], [5.901, 3.092, 3.305], [7.131, 1.749, 8.889], [3.455, 8.365, 8.272], [8.225, 4.423, 8.81]], "O": [[6.486, 7.389, 7.061], [7.201, 5.524, 2.402], [9.15, 4.615, 0.816], [2.316, 3.499, 6.608], [8.622, 1.092, 6.926], [1.756, 7.643, 10.302], [0.017, 9.969, 6.138], [1.041, 3.501, 1.655], [0.04, 5.209, 7.226], [2.621, 5.778, 8.236], [1.344, 1.278, 10.303], [1.886, 6.068, 4.172], [1.482, 7.365, 6.464], [10.391, 1.134, 3.283], [2.736, 3.166, 8.987], [10.399, 7.606, 8.358], [6.983, 1.559, 5.394], [9.484, 1.836, 0.906], [2.581, 1.245, 1.934], [8.3, 9.538, 1.081], [6.817, 6.733, 4.77], [3.863, 6.741, 5.998], [3.69, 3.57, 1.408], [6.917, 3.286, 0.621], [3.841, 9.26, 5.847], [10.451, 5.97, 2.862], [0.401, 5.532, 9.769], [5.545, 4.542, 6.677], [0.811, 1.917, 5.609], [9.752, 0.663, 9.179]], "Si": [[1.912, 0.209, 0.831], [6.254, 1.563, 3.784], [6.992, 3.437, 9.557], [8.219, 8.594, 10.21], [0.678, 10.232, 3.287], [3.729, 9.839, 7.357], [3.062, 2.313, 7.551], [8.326, 0.571, 8.466], [7.609, 7.689, 5.907], [0.004, 6.857, 6.937], [1.32, 0.416, 5.914], [9.571, 4.514, 9.847], [5.518, 1.282, 8.563], [9.075, 1.683, 2.507], [6.242, 6.502, 3.151], [1.607, 3.257, 5.078], [4.545, 8.665, 1.941], [3.191, 8.314, 10.02], [2.859, 7.025, 7.285], [2.381, 2.841, 2.203], [10.402, 1.822, 10.062], [9.455, 9.089, 5.242], [0.291, 7.19, 9.851], [3.662, 9.94, 4.342]]}}, "structure_relaxed_by_dft": {"cubic_cell_side_angstrom": 10.505, "positions_angstrom": {"Al": [[3.331, 6.909, 4.18], [9.342, 3.842, 7.413], [6.227, 10.411, 5.785], [1.478, 4.436, 8.444], [4.371, 4.008, 3.269], [5.425, 5.937, 5.721], [6.357, 8.562, 8.363], [6.883, 9.942, 1.999], [9.859, 8.649, 1.803], [10.136, 4.386, 2.157], [4.179, 3.12, 10.206], [7.228, 3.804, 2.224]], "B": [[4.411, 0.185, 0.325], [5.814, 7.554, 0.585], [9.423, 3.607, 4.516], [5.225, 3.72, 7.658], [0.681, 5.541, 3.868], [8.129, 1.984, 5.983]], "N": [[6.674, 7.745, 10.023], [5.42, 10.211, 7.643], [9.554, 7.664, 0.273], [9.956, 9.027, 3.645], [3.172, 9.866, 0.083], [4.602, 1.317, 9.974], [8.808, 3.226, 5.759], [5.409, 3.974, 9.075], [0.275, 4.265, 4.546], [7.551, 0.9, 2.85], [5.115, 0.327, 4.317], [7.676, 9.289, 5.478], [8.903, 3.319, 3.129], [4.723, 2.331, 7.356], [2.532, 0.628, 7.2], [0.861, 9.721, 1.668], [3.622, 8.532, 3.33], [9.28, 7.4, 5.918], [4.358, 7.557, 0.561], [1.984, 10.419, 4.412], [6.158, 7.925, 2.148], [2.774, 3.213, 3.846], [10.462, 3.222, 9.001], [5.184, 10.166, 1.388], [7.937, 9.439, 8.705], [4.765, 5.783, 3.749], [5.891, 3.097, 3.298], [7.117, 1.759, 8.849], [3.445, 8.335, 8.259], [8.204, 4.443, 8.771]], "O": [[6.447, 7.338, 7.025], [7.187, 5.516, 2.379], [9.122, 4.597, 0.803], [2.286, 3.5, 6.624], [8.62, 1.108, 6.903], [1.759, 7.606, 10.297], [0.008, 9.941, 6.134], [1.044, 3.497, 1.656], [0.051, 5.191, 7.204], [2.625, 5.759, 8.22], [1.349, 1.268, 10.272], [1.875, 6.064, 4.156], [1.486, 7.357, 6.441], [10.361, 1.137, 3.279], [2.73, 3.156, 8.984], [10.384, 7.58, 8.341], [6.954, 1.549, 5.384], [9.46, 1.835, 0.896], [2.582, 1.238, 1.933], [8.29, 9.507, 1.066], [6.823, 6.708, 4.741], [3.859, 6.713, 5.984], [3.691, 3.575, 1.42], [6.88, 3.29, 0.607], [3.814, 9.23, 5.837], [10.403, 5.974, 2.842], [0.418, 5.5, 9.744], [5.555, 4.519, 6.623], [0.79, 1.923, 5.614], [9.732, 0.639, 9.156]], "Si": [[1.908, 0.198, 0.831], [6.23, 1.565, 3.775], [6.974, 3.46, 9.515], [8.207, 8.553, 10.175], [0.667, 10.203, 3.282], [3.711, 9.808, 7.347], [3.046, 2.3, 7.551], [8.309, 0.566, 8.433], [7.595, 7.658, 5.89], [0.013, 6.836, 6.916], [1.306, 0.421, 5.914], [9.549, 4.507, 9.81], [5.503, 1.278, 8.538], [9.046, 1.684, 2.496], [6.229, 6.493, 3.133], [1.59, 3.262, 5.078], [4.532, 8.65, 1.932], [3.191, 8.274, 10.007], [2.858, 7.006, 7.267], [2.382, 2.834, 2.212], [10.378, 1.811, 10.025], [9.424, 9.065, 5.235], [0.298, 7.154, 9.835], [3.64, 9.921, 4.333]]}}, "run_times": ["melt and quench on the learned potential PET-MAD-S 1.6 (with VASP's single points, to correct its pressure), 6 runs (97 to 102 atoms): 5,002 to 5,766 s each on 4 vCPUs (AMD EPYC).", "r²SCAN+rVV10 relaxation in VASP, 6 runs (97 to 102 atoms): 168 to 263 s each on 16 vCPUs (AMD EPYC, Intel Xeon).", "r²SCAN response to a field in VASP, 4 runs (99 to 102 atoms): 869 to 1,236 s each on 16 vCPUs (AMD EPYC).", "r²SCAN+rVV10 force constants in VASP, 4 runs (99 to 102 atoms): 405 to 731 s each on 16 vCPUs (AMD EPYC).", "r²SCAN+rVV10 elastic constants in VASP, 6 runs (97 to 102 atoms): 493 to 958 s each on 16 vCPUs (AMD EPYC).", "HSE06 levels in VASP, 4 runs (99 to 102 atoms): 78 to 123 s each on 16 vCPUs (AMD EPYC).", "r²SCAN optical spectrum in VASP, 4 runs (99 to 102 atoms): 383 to 590 s each on 16 vCPUs (AMD EPYC)."]}